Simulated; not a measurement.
{"molecule": "ZrMe3", "what": "How trimethylzirconium ionises, takes up an electron and breaks into ions, in the gas", "formula": "C3H9Zr", "ligands": {"Me": "methyl"}, "about": "Each species is calculated as one molecule in vacuum, in its lowest form found. Molecules are chosen to fill series, and some have never been made.", "series": ["The ions of MMe3, in the gas", "The ions of ZrX3, in the gas", "The ions of ZrCp₃₋ₙMeₙ, in the gas", "The ions of ZrMeₙ, in the gas", "The ions of ZrMe₃₋ₙFₙ, in the gas", "The ions of ZrMe₃₋ₙClₙ, in the gas", "Ions by the loss of Me from MMe3, in the gas", "Ions by the loss of X from ZrX3, in the gas", "Ions by the loss of Me from ZrCp₃₋ₙMeₙ, in the gas", "Ions by the loss of Me from ZrMeₙ, in the gas"], "method": {"program": "PySCF 2.15.1, with density fitting. Our own code converges most of its orbitals, by direct minimisation, moves the atoms, and does some of its sums in a faster order.", "structures": "Relaxed in ωB97X-D3(BJ) and def2-TZVP (def2-SVP on C and H past 12 atoms), with core potentials beyond Kr, and with diffuse s and p functions for an anion. Differences of its forces gave the harmonic vibrations. Hirshfeld's charges and spins rest on spherical, spin-restricted Hartree–Fock atoms in their ground configurations, with fractional fillings.", "search": "A neutral's shapes, conformers and spins were searched with the learned potential OrbMol-v2, and then with DFT. Each ion was relaxed in its likely spins, first in def2-SVP, from the neutral's structure, from forms that the potential proposed and, with up to 8 atoms, from stretched and bent ones. It's the lowest form that any start reached, even if its bonds changed. Other isomers weren't searched for, and may lie lower.", "energies": "Differences of single points on those structures, with all electrons and scalar relativity (X2C), in x2c-TZVPPall with diffuse s, p and d functions (on H, x2c-TZVPall with a diffuse s). Each electronic state is the lowest found in ωB97X-D3(BJ), and the other methods start from it. Open shells are unrestricted, and so is a singlet where that was found to lower it. The main method is ωB97M-V, whose VV10 term is added after convergence, and B2GP-PLYP is a double hybrid. Each species has the spin that is lowest in ωB97M-V, unless all three other functionals put another lower. PBE0, and r²SCAN more so, tend to spread a hole or an extra electron too widely, which makes such ions too stable. An anion counts only if it holds its electron, in ωB97M-V and at its own structure, since the energy of one that doesn't depends on the basis.", "CCSD(T)": "On BHandHLYP's determinant of the same state, in x2c-QZVPPall with diffuse s to f functions (on H, x2c-TZVPPall with diffuse s and p). The empty orbitals are cut to the natural ones with fillings over about 10⁻⁴, and MP2 adds the rest. The valence is correlated, with the outer core of groups 1 to 12 and the filled d shell of groups 13 and 14. It isn't extrapolated to a complete basis.", "shared_terms": "Every method's value includes the same spin–orbit shift, from two-component X2C with Boettger's screening, in a split-valence basis, with 30% exact and 70% non-collinear Slater exchange, whose spin part is scaled where a transition metal's spin would otherwise change. In tests that scaling itself lowered a state by up to 0.14 eV (2% of an ionisation energy), and which states had it isn't recorded. The shift can also miss much of a degenerate level's lowering, which matters most in small radicals of heavy metals. Adiabatic values and thresholds are for 0 K, with the same unscaled zero-point energies. Vertical ones have none. An affinity is positive where the anion lies below the neutral.", "neutrals_whose_search_was_refined_in_PBE0-D3(BJ)_in_dft": ["ZrMe3", "ZrMe2", "CH3"]}, "checks_against_measurements": ["On 24 measured vertical ionisation energies of transition metals' compounds (d⁰ and d¹⁰ halides and oxides, metallocenes and two carbonyls), ωB97M-V is off by a mean of 0.22 eV (2.3%), which passes the limit of 5% that was set beforehand, as do its trends. It had no case like this one, so this counts as unchecked.", "On 23 measured adiabatic ionisation energies of transition metals' compounds (small oxides, carbonyls, Cp compounds and three monofluorides), ωB97M-V is off by a mean of 0.22 eV (2.9%), which passes the limit of 5% that was set beforehand, as do its trends. It had no case like this one, so this counts as unchecked.", "On 36 measured adiabatic electron affinities of transition metals' compounds (mostly oxides and carbonyls, with only two halides), ωB97M-V is off by a mean of 0.20 eV (9.8%), which passes the limit of 12% that was set beforehand, as do its trends. It had no case like this one, so this counts as unchecked.", "On 14 measured vertical detachment energies (two thirds of them of metal halides' closed-shell anions), ωB97M-V is off by a mean of 0.13 eV (2.7%), but that is too few to judge. It gave no value for 1 more. Its mean signed error is -2.0%, and its largest is 0.22 eV. Its differences between related molecules are 17% off, and 5 of the 5 that are clearly not zero have the right sign. The other methods' mean errors are PBE0-D3(BJ) 11.1% on 14, r²SCAN-D4 15.0% on 14, B2GP-PLYP-D3(BJ) 5.4% on 14, CCSD(T) 1.2% on 14.", "On 16 measured thresholds of dissociative ionisation (of halomethanes, three hydrides and three carbonyls), ωB97M-V is off by a mean of 0.25 eV (2.1%), which passes the limit of 3% that was set beforehand, as do its trends. It had no case like this one, so this counts as unchecked.", "Vertical affinities and the other thresholds have no check of their own."], "check_of_the_search": "120 of these molecules, of up to 25 atoms, were drawn at random and calculated again from other starts, with twice the search. Of 63 main-group ones, 59 kept their ionisation energies and adiabatic affinity within 0.05 eV (about 0.5% of an ionisation energy), and in 1 a value changed by over 0.2 eV or only one search found the ion. Of 57 with a transition metal, 54 kept their ionisation energies and adiabatic affinity within 0.05 eV (about 0.5% of an ionisation energy), and in none a value changed by over 0.2 eV or only one search found the ion.", "check_in_a_second_code": "Psi4 1.11 repeated ωB97M-V's single points for 56 small molecules drawn at random, from its own first guess and with no search for the electronic state. Of 99 adiabatic ionisation energies and affinities, 88 agree within 0.02 eV (about 0.2% of an ionisation energy, or 1% of an affinity), and 9 differ by over 0.1 eV. In 8 of those Psi4's total energies are the higher, as they would be if it stopped in a higher state. The median difference is 0.3 meV. ", "doubts": ["Some of these results are doubtful; see the notes after them."], "ionisation": {"vertical_ionisation_energy": {"eV": {"ωB97M-V": 6.48, "PBE0-D3(BJ)": 6.48, "r²SCAN-D4": 6.48, "B2GP-PLYP-D3(BJ)": 6.5, "CCSD(T)": 6.56}, "agreement": "They agree on its sign, and span 0.08 eV (1% of ωB97M-V's).", "of_which_eV": {"spin–orbit": 0.0}}, "adiabatic_ionisation_energy": {"eV": {"ωB97M-V": 6.28, "PBE0-D3(BJ)": 6.27, "r²SCAN-D4": 6.27, "B2GP-PLYP-D3(BJ)": 6.28, "CCSD(T)": 6.34}, "agreement": "They agree on its sign, and span 0.07 eV (1% of ωB97M-V's).", "of_which_eV": {"zero-point": 0.02, "spin–orbit": 0.0}}, "the_ion's_relaxation_from_the_neutral's_structure_in_ωB97M-V_eV": -0.23, "the_orbital_that_is_emptied_in_ωB97M-V": {"percent_on": {"Zr 4d": 69, "Zr 5s": 24, "beyond the free atoms' filled and partly filled shells": 4}, "rms_radius_Å": 1.6, "without_that_electron_it_is_a": "singlet"}}, "attachment": {"vertical_electron_affinity": {"eV": {"ωB97M-V": 0.31, "PBE0-D3(BJ)": 0.27, "r²SCAN-D4": 0.25, "B2GP-PLYP-D3(BJ)": 0.41, "CCSD(T)": 0.54}, "agreement": "They agree on its sign, and span 0.29 eV (94% of ωB97M-V's).", "of_which_eV": {"spin–orbit": 0.0}}, "adiabatic_electron_affinity": {"eV": {"ωB97M-V": 0.45, "PBE0-D3(BJ)": 0.38, "r²SCAN-D4": 0.35, "B2GP-PLYP-D3(BJ)": 0.54, "CCSD(T)": 0.68}, "agreement": "They agree on its sign, and span 0.33 eV (73% of ωB97M-V's).", "of_which_eV": {"zero-point": 0.07, "spin–orbit": 0.0}}, "anion's_vertical_detachment_energy": {"eV": {"ωB97M-V": 0.45, "PBE0-D3(BJ)": 0.39, "r²SCAN-D4": 0.36, "B2GP-PLYP-D3(BJ)": 0.54, "CCSD(T)": 0.67}, "agreement": "They agree on its sign, and span 0.31 eV (69% of ωB97M-V's).", "of_which_eV": {"spin–orbit": 0.0}}, "the_ion's_relaxation_from_the_neutral's_structure_in_ωB97M-V_eV": -0.08, "the_extra_electron's_orbital_in_the_relaxed_anion_in_ωB97M-V": {"percent_on": {"Zr 4d": 57, "Zr 5s": 32, "beyond the free atoms' filled and partly filled shells": 7}, "rms_radius_Å": 2.4, "without_that_electron_it_is_a": "doublet"}}, "breaking": {"a_threshold_is": "The least energy that an electron has to bring, for two parts at rest in their lowest forms. An ion can appear later than that, since no barrier or rate of breaking is calculated, and attachment happens only at the molecule's resonances, which aren't calculated either. A negative threshold means that the step gives out energy. To break a bond into neutrals or an ion pair, an electron usually has to excite the molecule first, which can take several eV more than the energy given. Only the breaks that are listed were calculated, and another, such as one within a ligand or the loss of H2 or HX, may need less.", "breaks": [{"parts": [{"species": "ZrMe2", "name": "dimethylzirconium", "spins": {"ZrMe2": "triplet", "ZrMe2⁺": "doublet", "ZrMe2⁻": "doublet"}, "in_ωB97M-V_eV": {"adiabatic ionisation energy": 6.12, "adiabatic electron affinity": 0.72}}, {"species": "CH3", "name": "methyl radical", "spins": {"CH3": "doublet", "CH3⁺": "singlet", "CH3⁻": "singlet"}, "in_ωB97M-V_eV": {"adiabatic ionisation energy": 9.74, "adiabatic electron affinity": 0.05}}], "thresholds": [{"bond dissociation energy at 0 K": "ZrMe3 → ZrMe2 + CH3", "eV": {"ωB97M-V": 3.22, "PBE0-D3(BJ)": 3.1, "r²SCAN-D4": 2.98, "B2GP-PLYP-D3(BJ)": 3.16, "CCSD(T)": 3.22}, "agreement": "They agree on its sign, and span 0.24 eV (7% of ωB97M-V's).", "of_which_eV": {"zero-point": -0.11, "spin–orbit": 0.0}}, {"dissociative ionisation": "e⁻ + ZrMe3 → ZrMe2⁺ + CH3 + 2 e⁻", "eV": {"ωB97M-V": 9.34, "PBE0-D3(BJ)": 9.29, "r²SCAN-D4": 9.2, "B2GP-PLYP-D3(BJ)": 9.28, "CCSD(T)": 9.39}, "agreement": "They agree on its sign, and span 0.19 eV (2% of ωB97M-V's).", "of_which_eV": {"zero-point": -0.1, "spin–orbit": 0.0}, "dissociation_energy_of_ZrMe3⁺_into_these_in_ωB97M-V_eV": 3.06}, {"dissociative ionisation": "e⁻ + ZrMe3 → ZrMe2 + CH3⁺ + 2 e⁻", "eV": {"ωB97M-V": 12.95, "PBE0-D3(BJ)": 13.09, "r²SCAN-D4": 13.13, "B2GP-PLYP-D3(BJ)": 12.94, "CCSD(T)": 13.03}, "agreement": "They agree on its sign, and span 0.19 eV (1% of ωB97M-V's).", "of_which_eV": {"zero-point": -0.07, "spin–orbit": 0.0}, "dissociation_energy_of_ZrMe3⁺_into_these_in_ωB97M-V_eV": 6.68}, {"dissociative attachment": "e⁻ + ZrMe3 → ZrMe2⁻ + CH3", "eV": {"ωB97M-V": 2.5, "PBE0-D3(BJ)": 2.53, "r²SCAN-D4": 2.42, "B2GP-PLYP-D3(BJ)": 2.54, "CCSD(T)": 2.33}, "agreement": "They agree on its sign, and span 0.21 eV (8% of ωB97M-V's).", "of_which_eV": {"zero-point": -0.16, "spin–orbit": 0.0}, "dissociation_energy_of_ZrMe3⁻_into_these_in_ωB97M-V_eV": 2.95}, {"dissociative attachment": "e⁻ + ZrMe3 → ZrMe2 + CH3⁻", "eV": {"ωB97M-V": 3.17, "PBE0-D3(BJ)": 3.17, "r²SCAN-D4": 3.11, "B2GP-PLYP-D3(BJ)": 3.21, "CCSD(T)": 3.17}, "agreement": "They agree on its sign, and span 0.10 eV (3% of ωB97M-V's).", "of_which_eV": {"zero-point": -0.14, "spin–orbit": 0.0}, "dissociation_energy_of_ZrMe3⁻_into_these_in_ωB97M-V_eV": 3.61}, {"ion pair": "e⁻ + ZrMe3 → ZrMe2⁺ + CH3⁻ + e⁻", "eV": {"ωB97M-V": 9.28, "PBE0-D3(BJ)": 9.36, "r²SCAN-D4": 9.33, "B2GP-PLYP-D3(BJ)": 9.33, "CCSD(T)": 9.34}, "agreement": "They agree on its sign, and span 0.08 eV (1% of ωB97M-V's).", "of_which_eV": {"zero-point": -0.13, "spin–orbit": 0.0}}]}], "notes": ["In ωB97M-V the lowest dissociative ionisation here is e⁻ + ZrMe3 → ZrMe2⁺ + CH3 + 2 e⁻, at 9.34 eV. It's the lowest in the other methods too.", "In ωB97M-V the lowest dissociative attachment here is e⁻ + ZrMe3 → ZrMe2⁻ + CH3, at 2.50 eV. It's the lowest in the other methods too."]}, "structures": [{"species": "ZrMe3", "spin": "doublet", "⟨S²⟩_in_ωB97M-V": 0.75, "in_ωB97X-D3(BJ)": {"parts": [{"part": "Zr", "count": 1, "Hirshfeld_charge_e": 0.62, "Hirshfeld_spin": 0.94}, {"part": "Me", "count": 3, "distances_Å": {"Zr–C": 2.213}, "Hirshfeld_charge_e": -0.21, "Hirshfeld_spin": 0.02}], "angles_degrees": {"C–Zr–C": [115]}, "zero_point_energy_eV": 2.739, "atoms_Å": "Zr 0.000 0.000 0.000; C -1.835 -0.742 0.989; H -1.722 -1.756 1.415; H -2.636 -0.797 0.221; H -2.198 -0.075 1.792; C 0.638 2.023 0.630; H 0.042 2.427 1.469; H 0.496 2.708 -0.233; H 1.704 2.075 0.916; C 1.637 -1.481 -0.154; H 1.424 -2.424 0.383; H 1.764 -1.736 -1.228; H 2.608 -1.097 0.208"}}, {"species": "ZrMe3⁺", "spin": "singlet", "spins_relaxed": ["singlet", "triplet"], "starts_relaxed": {"by the learned potential": 32, "by DFT": 4}, "in_ωB97X-D3(BJ)": {"parts": [{"part": "Zr", "count": 1, "Hirshfeld_charge_e": 1.11}, {"part": "Me", "count": 3, "distances_Å": {"Zr–C": 2.137}, "Hirshfeld_charge_e": -0.04}], "angles_degrees": {"C–Zr–C": [103]}, "zero_point_energy_eV": 2.763, "atoms_Å": "Zr 0.000 0.000 0.000; C 0.684 1.294 -1.557; H 1.673 1.732 -1.317; H 0.789 0.719 -2.495; H -0.036 2.114 -1.734; C 0.762 -1.908 -0.587; H 1.803 -1.825 -0.951; H 0.143 -2.311 -1.410; H 0.731 -2.636 0.246; C -2.091 -0.175 -0.402; H -2.474 -1.162 -0.084; H -2.263 -0.075 -1.490; H -2.675 0.617 0.106"}}, {"species": "ZrMe3⁻", "spin": "singlet", "spins_relaxed": ["singlet", "triplet"], "electronic_energies_of_other_low_spins_over_this_one_eV": {"triplet": {"ωB97M-V": 0.33, "PBE0-D3(BJ)": 0.24, "r²SCAN-D4": 0.22, "B2GP-PLYP-D3(BJ)": 0.48}}, "starts_relaxed": {"by the learned potential": 32, "by DFT": 4}, "in_ωB97X-D3(BJ)": {"parts": [{"part": "Zr", "count": 1, "Hirshfeld_charge_e": 0.12}, {"part": "Me", "count": 3, "distances_Å": {"Zr–C": 2.252}, "Hirshfeld_charge_e": -0.37}], "angles_degrees": {"C–Zr–C": [118, 119]}, "zero_point_energy_eV": 2.674, "atoms_Å": "Zr 0.000 0.000 0.000; C -2.151 -0.666 0.055; H -2.365 -1.594 -0.510; H -2.885 0.104 -0.251; H -2.311 -0.881 1.138; C 0.431 2.206 -0.139; H 0.679 2.468 0.917; H -0.434 2.823 -0.448; H 1.298 2.482 -0.769; C 1.557 -1.469 -0.700; H 1.995 -1.828 0.262; H 1.150 -2.347 -1.236; H 2.377 -1.040 -1.307"}}], "notes_on_the_results": {"doubts": ["The singlet of ZrMe2 lies too close to its triplet to be sure of its spin.", "In the reference determinant of B2GP-PLYP-D3(BJ), ZrMe2⁻ is a mixture of spins (⟨S²⟩ is 1.11, against 0.75 for a pure doublet), which makes B2GP-PLYP-D3(BJ) less sure."]}, "run_times": ["ωB97X-D3(BJ) relaxations of a neutral species, with its vibrations, and its single points in four functionals and with spin–orbit coupling, and its ions at that structure, its Hartree–Fock orbitals and its dipole in small fields, in PySCF, 3 runs (4 to 13 atoms): 35 to 892 s each on 4 vCPUs (AMD EPYC, Intel Xeon).", "CCSD(T) in a quadruple-zeta basis, in PySCF, 6 runs (13 atoms): 100 to 393 s each on 16 vCPUs (AMD EPYC, Intel Xeon).", "search over the ions' shapes, conformers and spins, with the learned potential OrbMol-v2, 3 runs (4 to 13 atoms): 24 to 46 s each on 4 vCPUs (AMD EPYC, Intel Xeon).", "ωB97X-D3(BJ) relaxations of a cation, with its vibrations, and its single points in four functionals and with spin–orbit coupling, in PySCF, 3 runs (4 to 13 atoms): 17 to 345 s each on 4 vCPUs (AMD EPYC, Intel Xeon).", "ωB97X-D3(BJ) relaxations of an anion, with its vibrations, and its single points in four functionals and with spin–orbit coupling, in PySCF, 3 runs (4 to 13 atoms): 29 to 691 s each on 4 vCPUs (AMD EPYC).", "CCSD(T) in a quadruple-zeta basis, in PySCF, 3 runs (9 atoms): 228 to 857 s each on 8 vCPUs (AMD EPYC, Intel Xeon).", "CCSD(T) in a quadruple-zeta basis, in PySCF, 3 runs (4 atoms): 9 to 14 s each on 4 vCPUs (AMD EPYC)."]}